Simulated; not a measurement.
{"formula": "GaV3O8", "space_group": "Cm", "property": "surface energy and band edges", "of": {"face": "(1 1 0)", "terminations": ["half a plane of O, with O at 0.95 Å, O at 1.32 Å and V at 1.53 Å beneath it as cut", "half a plane of O, with O at 0.39 Å and Ga at 0.60 Å beneath it as cut"]}, "method": {"name": "r²SCAN+U (U = 1 eV on V) on a slab, with HSE06 for the band edges that are marked so", "program": "dft"}, "notes": ["Those differ slightly, which adds to the error of any difference between the runs, and can by itself fail a check.", "The cut leaves half of one plane on each side, and a face that ends in a whole plane can have very different values.", "The cut breaks 7.8 V–O (1.92 to 1.93 Å) and 3.9 Ga–O (1.93 to 2.01 Å) bonds per nm², for the two new faces together.", "The slab's two sides differ, so its energy and stress are their means, and any pair of numbers is in the order of the terminations.", "The slab is bare and stoichiometric. A learned potential (PET-OMat) chose its cut and starting positions, from which r²SCAN+U relaxed it, with its middle held.", "The remaining notes are on the crystal's structure and ground state.", "r²SCAN+U can choose the wrong magnetic order, or give one to a crystal that really has none.", "A U can give moments to a compound with one d electron that really has none, as it does the metal SrVO₃, and VO₂, whose ions really pair."], "caution": "Some of these results are doubtful; see the notes after them.", "values": {"mean_surface_energy_J_per_m2": null, "ionisation_energy_eV": null, "electron_affinity_eV": null}, "structure": {"cell": {"a": 11.843, "b": 3.723, "c": 6.477, "beta": 106.95}, "sites": [["Ga", "2a", 0, 0, 0], ["V", "2a", 0.0914, 0, 0.5696], ["V", "2a", 0.3017, 0, 0.0346], ["V", "2a", 0.3971, 0, 0.6141], ["O", "2a", 0.0618, 0, 0.3034], ["O", "2a", 0.1511, 0, 0.9446], ["O", "2a", 0.2566, 0, 0.6487], ["O", "2a", 0.3377, 0, 0.3016], ["O", "2a", 0.4578, 0, 0.9492], ["O", "2a", 0.5629, 0, 0.6119], ["O", "2a", 0.8309, 0, 1.0017], ["O", "2a", 0.9412, 0, 0.6532]], "relaxed_in": "r²SCAN+U (U = 1 eV on V)", "starting_structure": "a calculated one from the Alexandria database", "slab": {"atoms": 120, "thickness_A": 17.7, "surface_cell": {"a": 6.48, "b": 12.3, "gamma": 104.2}}}, "ground_state": {"method": "r²SCAN+U", "program": "dft", "energy_above_hull_meV_per_atom": 32, "magnetic_order": "ferromagnetic", "kind_of_order_is_decided_in_this_method": false}, "notes_on_the_results": {"notes": ["The slab, or the cell that it's set against, may not have kept the crystal's state of spins and orbitals, since the slab has under a quarter of that cell's gap. So its figures are unreliable, and none is given as a value.", "In the slab's middle, the orbitals that have a U started from the crystal's own filling. Near its faces they went on from a thinner slab's, which had started from that too. The free atoms were slightly shaken. Some or all of the outer V ions ended in another filling than the crystal's. The outer ions' other fillings weren't searched, and one may lie lower.", "The remaining notes are on the crystal's structure and ground state.", "Another structure of this formula, one from Alexandria in space group Cm too, with much the same sites, lies 5 meV per atom below the crystal.", "The magnetic order is undecided, since the lowest states are too close to rank with confidence."], "on_the_method": {"known_error": "None applies, since it gives no value."}}, "run_times": {"this_property": ["The learned potential PET-OMat, first guess at the structure, which DFT may not use (12 atoms): 8 s on 4 vCPUs (Intel Xeon).", "The learned potential PET-OMat, screening and relaxations of candidate slabs, 4 runs (at most 96 atoms): from 90 s (1 face) to 6.8 min (14 faces) on 16 vCPUs, summing to 15 min.", "r²SCAN+U single point, 24 runs (spin-polarised): from 18 s (12 atoms, 384 k-points) to 15 min (120 atoms, 15 k-points, cell with vacuum) on 16 vCPUs, summing to 57 min.", "r²SCAN+U single point (120 atoms, 45 k-points, spin-polarised, cell with vacuum): 8.8 min on 32 vCPUs (AMD EPYC).", "r²SCAN+U relaxation in a fixed cell, 12 runs (spin-polarised): from 37 s (12 atoms, 240 k-points, 7 steps) to 19 min (72 atoms, 12 k-points, cell with vacuum, 22 steps) on 16 vCPUs (AMD EPYC), summing to 68 min.", "r²SCAN+U relaxation in a fixed cell (120 atoms, 18 k-points, spin-polarised, cell with vacuum, 6 steps): 9.2 min on 32 vCPUs (AMD EPYC).", "r²SCAN+U single point with band energies, 4 runs (spin-polarised): from 10 s (12 atoms, 196 k-points, bands at 1 k-point) to 6.3 min (72 atoms, 20 k-points, bands at 20 k-points, cell with vacuum) on 16 vCPUs (AMD EPYC), summing to 15 min.", "r²SCAN+U single point with band energies (12 atoms, 72 k-points, bands at 1 k-point, spin-polarised): 15 s on 4 vCPUs (AMD EPYC).", "r²SCAN+U single point with band energies (120 atoms, 45 k-points, bands at 17 k-points, spin-polarised, cell with vacuum): 23 min on 32 vCPUs (Intel Xeon).", "HSE06 single point with band energies (12 atoms, 72 k-points, bands at 5 k-points, spin-polarised): 51 s on 16 vCPUs (AMD EPYC).", "HSE06 single point, 2 runs (72 atoms, spin-polarised, cell with vacuum): 87 min (6 k-points) and 3.9 h (8 k-points) on 32 vCPUs.", "HSE06 single point, 2 runs (9 k-points, spin-polarised, cell with vacuum): 26 min (36 atoms) and 70 min (48 atoms) on 16 vCPUs (AMD EPYC).", "r²SCAN+U single point, 3 runs (spin-polarised, cell with vacuum): from 32 min (60 atoms, 81 k-points) to 1.8 h (120 atoms, 45 k-points) on 32 vCPUs, summing to 3.2 h.", "r²SCAN+U single point (72 atoms, 20 k-points, spin-polarised, cell with vacuum): 26 min on 16 vCPUs (AMD EPYC).", "Together these used 369 vCPU-hours.", "These runs were for 5 cuts of its faces together."]}}